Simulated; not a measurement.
{"formula": "Cu2InSnSe4", "space_group": "I-42m", "property": "plasma frequency and Fermi velocity", "method": {"name": "r²SCAN+rVV10", "program": "The DFT code and BoltzTraP2 26.3.1", "known_error": "In our tests on 28 metals, its plasma frequencies missed the measured ones by 13% in the median and were mostly too high, most of all in the magnets Fe and FeSn, at 1.7 and 2.6 times the measured."}, "notes": ["BoltzTraP2 interpolated the bands from 105 irreducible k-points. The sums over the Fermi surface are at 300 K, without spin–orbit coupling. The plasma frequency is Drude's, unscreened. All electrons are taken to have one mean free path λ, which isn't calculated. Correlations that make electrons heavier are left out."], "structure": {"cell": {"a": 5.926, "c": 11.44}, "sites": [["Cu", "4d", 0, 0.5, 0.25], ["In", "2a", 0, 0, 0], ["Sn", "2b", 0, 0, 0.5], ["Se", "8i", 0.241, 0.241, 0.1445]], "relaxed_in": "r²SCAN+rVV10", "starting_structure": "a calculated one from the Alexandria database"}, "values": {"plasma_frequency_eV": 2.0, "rms_fermi_velocity_1e5_m_per_s": 3.13, "resistivity_times_mean_free_path_1e-16_ohm_m2": 40.7, "lowest_plasma_frequency_eV": 1.26, "highest_plasma_frequency_eV": 2.28, "resistivity_times_mean_free_path_along_best_axis_1e-16_ohm_m2": 32.7, "resistivity_times_mean_free_path_along_worst_axis_1e-16_ohm_m2": 79.7}, "ground_state": {"method": "r²SCAN+rVV10", "program": "dft", "energy_above_hull_meV_per_atom": 85, "magnetic_order": "none"}, "notes_on_the_results": {"notes": ["The plasma frequency is 2.28 eV in the ab plane and 1.26 along c, with a root mean square of 2.00. On their own k-mesh, these sums have 0.39 states per eV and atom at the Fermi level.", "The resistivity times λ is 32.7 × 10⁻¹⁶ Ω m² in the ab plane and 79.7 along c, with a harmonic mean of 40.7."]}, "run_times": {"this_property": ["r²SCAN+rVV10 single point with band energies (8 atoms, 245 k-points, bands at 46 k-points): 21 s on 4 vCPUs (AMD EPYC).", "r²SCAN+rVV10 single point with band energies, 2 runs (8 atoms, 245 k-points): 14 s (bands at 105 k-points) and 22 s (bands at 320 k-points) on 16 vCPUs (AMD EPYC).", "BoltzTraP2, band interpolation and Boltzmann transport, 2 runs (8 atoms, 1 band): 1 s (46 irreducible k-points) and 1 s (105 irreducible k-points) on 4 vCPUs (AMD EPYC).", "Together these used 11 vCPU-minutes."]}}